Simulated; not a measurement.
{"formula": "Mg2Mn3CrS8", "space_group": "C2/m", "property": "Bader charges", "method": {"name": "r²SCAN, with Bader's analysis of the density", "program": "our DFT code", "known_error": "In our tests on over 100 crystals, our DFT code's and VASP's mean charges of an element differed by 0.01 e in the median, and by about 0.3 e at most, in perchlorates, where our DFT code's match a calculation with all the electrons."}, "notes": ["A Bader charge is not an oxidation state: in a salt it's usually smaller, and in an alloy it also counts how the atoms share the space.", "Our own script averages the atoms' charges, and gives any maximum of the density on a bond between two like atoms of a non-metal or metalloid to those atoms.", "Electrons between the atoms, as in an electride, count as an atom's unless the density has a maximum there.", "The remaining notes are on the crystal's structure and ground state.", "Without a U, r²SCAN can turn an insulating sulfide or selenide with moments into a metal, as r²SCAN did GaV₄S₈ in our tests, though most such metals had no gap in HSE06 either.", "r²SCAN can give a metal moments that are too large, or that the real one lacks, and can choose the wrong order."], "caution": "The crystal's structure or ground state is in some doubt; see the notes after the results.", "structure": {"cell": {"a": 12.225, "b": 7.404, "c": 7.426, "beta": 127.06}, "sites": [["Mg", "4i", 0.3752, 0, 0.1251], ["Mn", "2a", 0, 0, 0], ["Mn", "4f", 0.25, 0.25, 0.5], ["Cr", "2c", 0, 0, 0.5], ["S", "4i", 0.2388, 0, 0.2609], ["S", "4i", 0.2463, 0, 0.7179], ["S", "8j", 0.0078, 0.2217, 0.2663]], "relaxed_in": "r²SCAN", "starting_structure": "a calculated one from the Materials Project"}, "values": {"mean_charges_e": {"Mg": 1.67, "Mn": 1.37, "Cr": 1.45, "S": -1.11}, "mean_basin_volumes_Å3": {"Mg": 6.4, "Mn": 10.1, "Cr": 9.8, "S": 26.9}}, "ground_state": {"method": "r²SCAN", "program": "our DFT code", "energy_above_hull_meV_per_atom": 56, "magnetic_order": "ferrimagnetic", "kind_of_order_is_decided_in_this_method": false}, "notes_on_the_results": {"notes": ["The remaining notes are on the crystal's structure and ground state.", "The crystal's relaxation began in space group R-3m with 14 atoms in the primitive cell, and didn't keep that symmetry.", "The magnetic order is undecided, since the runs disagree on how the lowest states rank.", "Against the structure on which the magnetic orders were first compared, the lowest one's relaxation strains the crystal by up to 5.1% and shifts atoms by up to 0.13 Å."]}, "run_times": {"this_property": ["Our DFT code, r²SCAN single point with Bader charges (14 atoms, 7×7×7 k-mesh, spin-polarised): 54 s on 16 vCPUs (AMD EPYC)."]}}